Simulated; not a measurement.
{"formula": "PdSe2S4Cl2", "space_group": "P-1", "property": "spin–orbit splittings at the band edges", "method": {"name": "r²SCAN with spin–orbit coupling", "program": "dft", "known_error": "In our tests on 11 semiconductors with no atom heavier than tellurium, r²SCAN's split-off energies were typically 5% under the measured ones (in Carrier and Wei, arXiv:cond-mat/0403409), while its gaps are usually too narrow, and its spin splittings have had only one test against measurement (Sakano et al., arXiv:1205.3005)."}, "notes": ["The bands, and so the gap, were made self-consistent with spin–orbit coupling, with no atom moved.", "The crystal has an inversion, which with time reversal keeps every level twofold, so no band's spins are split.", "Coordinates of k are in the reciprocal axes of the conventional cell.", "The remaining notes are on the crystal's structure and ground state.", "In our tests on compounds of Rh, Ir, Pd, Pt or Au with oxygen or a halogen, the gap in r²SCAN+rVV10 was typically 30 to 50% narrower than HSE06's, which may itself be too wide."], "structure": {"cell": {"a": 4.241, "b": 7.354, "c": 7.754, "alpha": 65.55, "beta": 81.02, "gamma": 86.11}, "sites": [["Pd", "1a", 0, 0, 0], ["Se", "2i", 0.2001, 0.7398, 0.2716], ["S", "2i", 0.0275, 0.5223, 0.7461], ["S", "2i", 0.1296, 0.2435, 0.4759], ["Cl", "2i", 0.3689, 0.8722, 0.8258]], "relaxed_in": "r²SCAN+rVV10", "starting_structure": "a calculated one from the Open Quantum Materials Database"}, "values": {"r²SCAN_gap_without_the_coupling_eV": 1.47, "r²SCAN_gap_with_the_coupling_eV": 1.47, "valence_top_at": "near k = (0.48, 0.48, 0.46)", "conduction_bottom_at": "near k = (0.36, 0.42, 0.15)", "valence_spin_splitting_meV": 0, "valence_spin_splitting_coefficient_α_eV_Å": 0, "conduction_spin_splitting_meV": 0, "conduction_spin_splitting_coefficient_α_eV_Å": 0}, "ground_state": {"method": "r²SCAN+rVV10", "program": "dft", "energy_above_hull_meV_per_atom": 34, "magnetic_order": "none"}, "notes_on_the_results": {"notes": ["Without the coupling, neither edge is a threefold level that lies clear of the other bands, so no split-off energy is given."]}, "run_times": {"this_property": ["r²SCAN single point (9 atoms, 48 k-points): 14 s on 4 vCPUs (Intel Xeon).", "r²SCAN single point (9 atoms, 200 k-points): 9 s on 16 vCPUs (Intel Xeon).", "r²SCAN single point with band energies (9 atoms, 48 k-points, bands at 176 k-points): 9 s on 16 vCPUs (Intel Xeon).", "r²SCAN single point with band energies, 2 runs (9 atoms, 48 k-points): 13 s (bands at 15 k-points) and 16 s (bands at 22 k-points) on 4 vCPUs (Intel Xeon).", "r²SCAN+SOC single point with band energies (9 atoms, 48 k-points, with a search for the band edges over many further k-points): 12 s on 16 vCPUs (Intel Xeon).", "Together these used 11 vCPU-minutes."]}}